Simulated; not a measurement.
{"formula": "Ho6CoBi2", "space_group": "P-62m", "property": "orbital make-up of the electronic states", "method": {"name": "r²SCAN+rVV10, with Löwdin's projections of the states", "program": "our DFT code", "known_error": "In our tests on 61 crystals, our DFT code and VASP agreed within 0.05 eV on a centre and 1 point on a share nine times in ten, but another choice of orbitals often changes a share by 10 to 60% of itself, and typically moves a centre by 0.1 eV, or by 0.3 for an early metal's d and 0.7 for a metal's p."}, "notes": ["Our DFT code projects the states on free atoms' orbitals, made orthogonal by Löwdin's method, and our own script averages over energy, so counts and shares are approximate.", "A shell's centre is the mean energy of the middle 80% of its filled states, over all its element's atoms, and its marks are the means around their 10% and 90% points. Its count includes its share of the bonds, so a formally empty shell has one too.", "Energies are from the Fermi level, and states are counted down to −12 eV, or −17 for Ho 5d, Bi 6s and Bi 6p. A shell may have gaps between its marks, so its centre is a mean and needn't be a level. Weight in a distant band can pull a mark far out, and the centre too.", "Densities of states are of both spins, and are converged to about 5%, except beside narrow peaks and in dips. Those at the Fermi level are averaged over about 0.1 eV, so beside a steep edge they take in its tail.", "The rest of the states lies in shells that aren't named, such as most elements' outer s, or in no orbital, as between the atoms. Most metals' empty p shells aren't projected on, so their neighbours' counts and shares take in part of that weight.", "The d shell of Ho is wide enough to take in part of the neighbours' states, so its weight in the filled states and at the Fermi level can be too high.", "These states are calculated without spin–orbit coupling, which would split Bi 6p.", "The remaining notes are on the crystal's structure and ground state.", "Ho is calculated as trivalent, with its 4f electrons held in the core, so their moment and levels are left out. Its PAW file is pslibrary's, regenerated with an added f projector that was set by agreement with VASP.", "r²SCAN puts the magnetic metals Cr, Fe and Co too low in energy beside many of their compounds, so one that has been made can seem unstable, most of all where that element is among its competing phases.", "The ground state's values with spin–orbit coupling are our DFT code's without it, plus the changes that VASP finds in r²SCAN, since our DFT code can't add it with our PAW files that hold 4f electrons in the core.", "r²SCAN+rVV10 can give a metal moments that are too large, or that the real one lacks, and can choose the wrong order."], "structure": {"cell": {"a": 8.237, "c": 4.09}, "sites": [["Ho", "3f", 0.3938, 0, 0], ["Ho", "3g", 0.7653, 0, 0.5], ["Co", "1a", 0, 0, 0], ["Bi", "2d", "1/3", "2/3", 0.5]], "relaxed_in": "r²SCAN+rVV10", "starting_structure": "a calculated one from the Materials Project"}, "values": {"filled_shells": {"Ho 5d": {"electrons_per_atom": 2.1, "centre_eV": -1.69, "lower_mark_eV": -4.7, "upper_mark_eV": -0.3}, "Co 3d": {"electrons_per_atom": 7.8, "centre_eV": -1.76, "lower_mark_eV": -2.4, "upper_mark_eV": -0.8}, "Bi 6s": {"electrons_per_atom": 1.6, "centre_eV": -11.42, "lower_mark_eV": -11.8, "upper_mark_eV": -10.0}, "Bi 6p": {"electrons_per_atom": 3.7, "centre_eV": -3.04, "lower_mark_eV": -4.4, "upper_mark_eV": -1.2}}, "states_at_the_fermi_level_per_eV_per_atom": 0.54, "mean_states_per_eV_per_atom_in_ranges_from_the_fermi_level": {"−1.5 to 0 eV": 0.98, "−0.3 to 0 eV": 0.63, "0 to 0.3 eV": 0.63, "0 to 1.5 eV": 0.8}, "shares_at_the_fermi_level_percent": {"Ho 5d": 79, "Co 3d": 6, "Bi 6p": 3, "the rest": 11}, "states_at_the_fermi_level_per_eV_per_atom_of_its_element": {"Ho 5d": 0.65, "Co 3d": 0.3, "Bi 6s": 0.008, "Bi 6p": 0.075}}, "ground_state": {"method": "r²SCAN+rVV10", "program": "our DFT code", "energy_above_hull_meV_per_atom": 18, "magnetic_order_without_4f_moments": "ferromagnetic"}, "notes_on_the_results": {"notes": ["Within 1.5 eV of the Fermi level the density of states, per eV and atom and averaged over about 0.1 eV, is highest (1.70) at −1.30 eV. It stays above half of that from −1.53 to −0.88 eV, which reaches beyond those 1.5 eV. Within 1.5 eV of the Fermi level it is lowest (0.54) at +0.05 eV.", "The remaining notes are on the crystal's structure and ground state.", "Its lanthanide's own metal may have a lower magnetic order or stacking than we have counted, which could raise the energy above the hull slightly."]}, "run_times": {"this_property": ["Our DFT code, r²SCAN+rVV10 single point with density of states (9 atoms, 225 k-points, 1,296-point k-mesh for the density of states, spin-polarised): 81 s on 16 vCPUs (AMD EPYC)."]}}